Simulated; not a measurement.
{"film": "amorphous In–Ga–Zn oxide (In:Ga:Zn = 1:3:6)", "defect": "one added H", "method": "Plane-wave PAW DFT in VASP 6.6.1, with the potentials In_d, Ga_d_GW, Zn, O and H, at 450 eV, in a periodic amorphous cell of about 72 metal atoms, made self-consistent at the one k-point (¼, ¼, ¼). Each run begins with a rough one in PBEsol, which in a charged cell gives a BRMIX warning, as it starts from neutral atoms. Every run is a single point at a structure that r²SCAN relaxed in our DFT code, in a cell that a learned potential had quenched. A defect's structure is a minimum from a search about one site. It needn't be the lowest there, nor its charge the stable one. The cell has one defect for about 100 O, and a uniform background cancels any charge. Its O are matched to the perfect film's by the least movement, which also names any vacant site, and a distance from the defect is from the nearest of that site and its H. r²SCAN and LAK are meta-GGAs, and HSE06 is a screened hybrid. A quadrupole coupling, as NMR sees it, is C_Q = eQV_zz/h, where V_zz is the largest principal value in size of the electric field gradient at the nucleus, with the atoms at rest and no spin. η is that tensor's asymmetry, from 0 to 1, and near 1 the sign of C_Q means little. Q is 2.85783 for ²H, −25.58 for ¹⁷O, 772 for ¹¹⁵In, 107 for ⁷¹Ga and 122 for ⁶⁷Zn, in mb (Pyykkö, Mol. Phys. 116, 1328, 2018), the last good to 8%. The cores are frozen, so their polarisation is left out. The atoms described are any H, any hydroxyl's O, the nearest metal to any H on metal and, where electrons are trapped, the nearby metal or pair of metals whose spheres gain most s electrons in r²SCAN. Beside an H, those must also match the metals that hold the electrons in our DFT code. If that leaves no O or no metal, the most changed one is added, which is that within 4 Å whose 1s level the defect moves most, up or down. In, Ga and Zn count as bonded to O within 2.65, 2.35 and 2.5 Å, and to H within 2.45, 2.2 and 2.25, and H to O within 1.3.", "film's_making": "The film is modelled by 8 cubic, periodic and stoichiometric cells of 154 atoms, with no surface and no hydrogen of their own. A learned potential cooled each from a melt, at 10 K/ps from 1,900 to 700 K, at no pressure. r²SCAN relaxed the cells to zero pressure, though a cube keeps a shear stress of about 1 GPa, and aged them: it put a vacancy (neutral, and +2) or a proton at each O, or a hydride beside each metal atom, relaxed, undid that and relaxed again, and kept any form that was over 0.04 eV lower with no O–O or metal–metal bond. A wider search can still find lower ones. A sputtered or ALD film isn't made so, and its structure may differ.", "known_errors": "Against PySCF's r²SCAN with all electrons in 11 small molecules, the gradients at In, Ga and Zn were on average 10 to 12% too small with the usual potentials, and 2 to 4% with semicore ones, which free the next s and p shells. With either they were about 4% too small at O, and 3% too large at H. In four cells of amorphous InGaZnO₄, semicore potentials raised In's by 10%, Ga's by 9% and Zn's by 4%. No value here is corrected for that. In five defects' cells with the usual potentials, a cutoff of 600 eV or four k-points moved an element's in r²SCAN by under 1% on average. No larger cell was tried, and no second code has repeated a film.", "lab_check": "Against seven measured couplings of Zn, Ga and O in crystalline oxides and hydroxides, r²SCAN's median miss was 20%, which misses our bar of 15%, LAK's 20% and HSE06's 18%. r²SCAN's were 20 to 26% too small at three Ga, 43% at the one Zn, and up to 17% too large at three O. With semicore potentials, which we tried afterwards, its median miss was 18%. We found none at In or H, or in a film.", "series": "Quadrupole couplings: added H atoms in amorphous In–Ga–Zn oxide (In:Ga:Zn = 1:3:6)", "cell": {"name": "cell 3, site 120", "atoms_with_no_defect": "In7 Ga21 Zn42 O84", "side_Å": 12.53, "film's_density_g/cm³": 5.44}, "charge": "−1", "hydrogen_is": "a hydroxyl", "atoms_within_4_Å_of_the_defect_or_described_below,_by_their_numbers_in_this_cell,_xyz_in_Å": "H 154: 0.00 0.00 0.00; O 94: -0.18 0.13 0.94; O 115: -0.83 2.17 -0.72; Zn 35: -0.10 -1.64 1.83; Ga 8: -1.26 1.83 1.12; In 5: -1.47 0.56 -2.07; Zn 37: 2.60 0.28 0.20; O 144: 2.03 0.30 -1.68; O 124: 2.21 -1.41 1.13; Zn 69: -2.32 -1.69 -0.21; O 73: 2.03 2.10 0.90; Zn 45: 0.88 2.93 -0.59; Zn 49: 1.43 -1.25 -2.71; O 99: -2.11 -1.93 1.74; O 120: -2.94 1.05 1.24; O 125: -0.31 1.88 2.86; Ga 26: 1.97 -2.98 0.22; O 75: 1.60 -2.82 -1.55; O 74: 0.32 -3.44 0.98; Ga 13: 1.55 2.07 2.68; O 92: 0.00 -0.33 -3.80; Zn 32: -2.99 -0.42 2.60; O 103: -0.04 -1.15 3.82", "about_this_form": ["Its H is bonded as at charge +1, and metals nearby trap the two further electrons. Except in Ga-rich films with no In, such forms nearly always lie over their site's form at +1 in HSE06, even with the Fermi level at the conduction edge.", "The film doesn't go back once this defect is undone, so its changes include a lasting rearrangement."], "nuclei": [{"nucleus": "²H of atom 154", "is": "a hydroxyl's H", "neighbours_(and_how_many_O_each_metal_has)": "nearest O at 0.964 and 2.43 Å; its O has Zn at 1.98 Å (5 O), Ga at 2.02 Å (5 O)", "C_Q_MHz": {"r²SCAN": 0.302, "LAK": 0.303, "HSE06": 0.304}, "η": {"r²SCAN": 0.07, "LAK": 0.07, "HSE06": 0.07}}, {"nucleus": "¹⁷O of atom 94", "is": "a hydroxyl's O", "neighbours_(and_how_many_O_each_metal_has)": "Zn at 1.98 Å (5 O), Ga at 2.02 Å (5 O); H at 0.964 Å", "from_the_defect_Å": 0.96, "in_the_perfect_film": "Zn at 1.97 Å (4 O), Zn at 2.08 Å (4 O), In at 2.11 Å (5 O)", "moved_from_there_Å": 3.05, "in_the_perfect_film_in_r²SCAN": {"C_Q_MHz": 4.57, "η": 0.63}, "C_Q_MHz": {"r²SCAN": -6.92, "LAK": -7.21, "HSE06": 6.96}, "η": {"r²SCAN": 0.99, "LAK": 0.91, "HSE06": 0.99}}, {"nucleus": "¹¹⁵In of atom 5", "is": "a metal with a share of the trapped electrons", "neighbours": "O at 2.12, 2.19, 2.27 and 2.44 Å; nearest metal Zn at 3.04 Å", "from_the_defect_Å": 2.59, "in_the_perfect_film": "O at 2.11, 2.11, 2.12, 2.20 and 2.24 Å; nearest metal Zn at 3.13 Å", "moved_from_there_Å": 0.28, "s_electrons_gained_in_r²SCAN": 0.17, "in_the_perfect_film_in_r²SCAN": {"C_Q_MHz": -164, "η": 0.9}, "C_Q_MHz": {"r²SCAN": -192, "LAK": -200, "HSE06": -210}, "η": {"r²SCAN": 0.41, "LAK": 0.41, "HSE06": 0.4}}], "other_atoms_within_4_Å": {"columns": "the atom (and its neighbours), its distance from the defect in Å, C_Q in MHz in the perfect film in r²SCAN, the same here in r²SCAN, LAK and HSE06, and η here in r²SCAN", "rows": ["O 115 (InGaZn) 2.43 5.68 4.50 4.26 4.68 0.26", "Zn 35 (5 O, was 4 O) 2.46 33.2 -8.1 -8.1 -8.3 0.82", "Ga 8 (5 O, was 4 O) 2.49 -4.9 6.1 6.2 6.5 0.84", "Zn 37 (4 O) 2.63 19.3 20.1 20.5 20.6 0.50", "O 144 (GaZn2) 2.66 4.20 4.57 4.18 4.75 0.11", "O 124 (GaZn3) 2.85 3.50 -2.84 -2.67 -3.00 0.10", "Zn 69 (3 O, was 4 O) 2.88 33.1 20.9 21.8 21.5 0.61", "O 73 (GaZn3) 3.06 2.71 -2.29 -2.18 -2.41 0.92", "Zn 45 (4 O) 3.12 -22.4 -25.3 -25.5 -26.7 0.68", "Zn 49 (4 O) 3.31 27.7 32.2 32.8 32.5 0.17", "O 99 (Zn4, was Zn3) 3.35 2.93 -1.84 -1.78 -1.87 0.48", "O 120 (GaZn3) 3.36 -1.97 1.81 1.69 1.92 0.91", "O 125 (Ga3) 3.43 5.56 5.62 5.26 5.81 0.61", "Ga 26 (4 O) 3.58 11.6 -11.5 -11.5 -12.1 0.73", "O 75 (InGaZn) 3.59 4.39 4.28 3.81 4.52 0.25", "O 74 (Ga2Zn) 3.59 -4.82 5.25 4.86 5.44 0.79", "Ga 13 (4 O) 3.73 -18.3 -15.2 -15.3 -16.0 0.69", "O 92 (InGaZn2) 3.81 2.81 3.21 3.07 3.26 0.74", "Zn 32 (4 O) 3.99 -13.1 -11.0 -11.3 -11.6 0.84", "O 103 (InGaZn2) 3.99 -2.86 -2.62 -2.56 -2.73 0.59"]}, "run_times": ["r²SCAN ground state, with core levels and field gradients, in VASP, 2 runs (154 to 155 atoms): 355 to 400 s each on 16 vCPUs (AMD EPYC, Intel Xeon).", "LAK ground state, with core levels and field gradients, in VASP (155 atoms): 417 s on 16 vCPUs (Intel Xeon).", "HSE06 ground state, with core levels and field gradients, in VASP (155 atoms): 3,003 s on 16 vCPUs (AMD EPYC)."]}